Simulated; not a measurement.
{"formula": "Na2PdH4", "space_group": "I4/mmm", "property": "refractive index and optical absorption", "method": {"name": "r²SCAN by independent particles, moved to HSE06's gap, without excitons, local fields, phonons or spin–orbit coupling", "program": "our DFT code", "known_error": "In our tests on 54 crystals with direct gaps over 1.2 eV, it missed the refractive index measured below the gap by 3% on average, while Abbe numbers were about a quarter too high, and absorption near the edge was often only half the measured."}, "notes": ["The onsets share the error of HSE06's gap. In our tests on nine compounds of Pd, Pt or Ir without moments, none an oxide, fluoride or chloride, HSE06 missed the measured gap by 0.3 eV on average, either way.", "Coordinates of k are in the reciprocal axes of the conventional cell.", "The remaining notes are on the crystal's structure and ground state.", "The gap in r²SCAN is typically 20 to 30% too narrow, by our tests."], "values": {"refractive_index_at_long_wavelengths": 1.86, "electronic_permittivity": 3.46, "refractive_index_at_589_nm": 1.94, "birefringence_at_long_wavelengths": 0.036, "birefringence_at_589_nm": 0.005, "abbe_number": 15, "onset_of_direct_absorption_at_1_per_μm_eV": 3.48, "onset_above_band_gap_eV": 0.01, "onset_of_direct_absorption_at_10_per_μm_eV": 3.99, "direct_absorption_at_589_nm_per_μm": 0, "efficiency_of_an_ideal_solar_cell_0.5_μm_thick_by_direct_absorption_percent": 1.3}, "structure": {"cell": {"a": 5.274, "c": 6.511}, "sites": [["Na", "4d", 0, 0.5, 0.25], ["Pd", "2a", 0, 0, 0], ["H", "8h", 0.22, 0.22, 0]], "relaxed_in": "r²SCAN", "starting_structure": "a calculated one from the Materials Project"}, "ground_state": {"method": "r²SCAN", "program": "our DFT code", "energy_above_hull_meV_per_atom": 0, "magnetic_order": "none"}, "repeats": [{"of": "an absorption spectrum", "report": ["Optical spectrum by independent particles, in VASP with r²SCAN, on the structure that r²SCAN relaxed in our DFT code, without excitons, local fields, phonons or spin–orbit coupling. It takes from our DFT code what the highest bands add to ε₁. VASP's own direct gap at our DFT code's k-point is 2.66 eV, against 2.65 in our DFT code. VASP's spectrum is moved to the first run's gaps in HSE06, which weren't repeated here.", "It gives: Kane energy of the transition across the least direct gap, 1.95 eV; photon energy at which absorption reaches 1 per μm, 3.50 eV; height of the onset of absorption above the band gap, 0.04 eV; absorption coefficient at 589 nm, 0.00 per μm; spread of the onset of absorption between polarisations, 0.68 eV; refractive index at 589 nm, 1.94; birefringence at 589 nm, 0.008; electronic permittivity by independent particles, 3.46; Abbe number, 14.6; long-wave birefringence by independent particles, 0.038; limiting solar efficiency of a film 500 nm thick, 1.3%."]}], "notes_on_the_results": {"notes": ["Every transition is moved up by 0.81 eV, which makes the least direct gap 3.47 eV, as in HSE06. That is also its band gap.", "The transition across r²SCAN's least direct gap, at the zone-boundary point k = (0, 0, 1), is allowed: its Kane energy 2|p|²/m is 1.96 eV, as a mean over polarisations (0.00 across c and 5.9 along c).", "Some polarisation reaches 1 per μm at 3.47 eV, and at 4.17 eV all of them do, a spread of 0.71 eV. By axis, it is first reached at 4.17 eV across c and 3.47 eV along c.", "Up to 10 eV, the mean ε₂, smoothed, has a peak of 4.7 at 5.7 eV."]}, "run_times": {"this_property": ["Our DFT code, HSE06 single point with band energies (7 atoms, 5×5×5 k-mesh, bands at 4 k-points): 9 s on 16 vCPUs (AMD EPYC).", "Our DFT code, r²SCAN single point with independent-particle optics, 2 runs (7 atoms, 192 k-points): 5 s (1 k-point for the optics, 17 empty bands) and 17 s (26 empty bands) on 4 vCPUs (AMD EPYC).", "Together these used 3.9 vCPU-minutes."]}}